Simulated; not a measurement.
{"formula": "Zn2SnO4", "space_group": "P4_122", "property": "point defect", "of": {"defect": "F on O's site", "site": ["O", "8d", 0.0102, 0.2554, 0.7561]}, "method": {"name": "r²SCAN supercell at one k-point, searched from several starting structures in PBEsol, corrected for its size, and set against HSE06's band edges, with the energies of the states that are stable or nearly so from a larger supercell of 280 atoms", "program": "VASP 6.6.1, with our DFT code for the band edges and the permittivity, and pydefect 0.10.1 for the correction", "known_error": "Twenty donors' levels were 0.15 eV from measured ones on average, but the seven deeper than 0.1 eV were 0.4 off and the worst 1.4; formation energies were 0.5 eV off for Schottky and Frenkel pairs, nearly all in halides, and a like calculation of neutral oxygen vacancies was 0.8 eV off; those tests had no larger supercell."}, "notes": ["Only the nearest neighbours are listed, so longer bonds may be left out. An element's sites are numbered in the order in which the structure lists them. HSE06 often makes so wide a gap too narrow, by a few tenths of an eV or, in the widest, by over 2 eV, so levels may lie further from one edge or both than is given, and one just inside the true gap may be missed. The edges' error also passes into the formation energies of charged states, and of those with a shallow or localised carrier.", "The remaining notes are on the crystal's structure and ground state.", "The gap of an oxide of Zn, Cd, In or tetravalent Sn in r²SCAN is often half the real one."], "caution": "Some of these results are doubtful; see the notes after them.", "structure": {"cell": {"a": 6.133, "c": 8.615}, "sites": [["Zn", "4a", 0, 0.2249, 0], ["Zn", "4c", 0.2538, 0.2538, 0.375], ["Sn", "4b", 0.5, 0.234, 0], ["O", "8d", 0.0102, 0.2554, 0.7561], ["O", "8d", 0.2574, 0.4776, 0.9901]], "relaxed_in": "r²SCAN", "starting_structure": "a calculated one from the Alexandria database"}, "values": {"host_band_gap_eV": 3.26, "stable_charges": [1, 0], "transition_levels": [{"charges": "+1/0", "above_valence_band_eV": 3.23, "below_conduction_band_eV": 0.03, "kind": "shallow donor"}], "formation_energy_with_fermi_level_at_valence_band_top_eV": {"+1": -2.54, "0": 0.69}, "formation_energy_with_fermi_level_in_mid_gap_eV": -0.91, "growth_for_these_energies": {"favours_the_defect": "most", "chemical_potentials_from_elements_at_0_K_eV": {"F": -3.65, "O": -2.8}, "in_equilibrium_with": ["the phases into which the crystal would decompose, in its place", "elemental Sn", "solid ZnF₂ from the Materials Project"]}}, "ground_state": {"method": "r²SCAN", "program": "our DFT code", "energy_above_hull_meV_per_atom": 8, "magnetic_order": "none"}, "notes_on_the_results": {"notes": ["Charges from +1 to −1 were calculated, in a supercell of 112 atoms whose images lie 12.2 Å apart. There, at one mean-value k-point, away from Γ, VASP relaxed 25 defect structures with PBEsol, and then, with r²SCAN, the best at each charge that the defect held. A relaxation stops, often at its first step in the second functional, once it is predicted to gain under 4 meV more in the first or 8 meV in the second, and that gain is counted. One that runs out of steps may have up to 50 meV left. The size correction (after Kumagai and Oba) uses a static permittivity of 11.0. Each of two sites of O had its own search through the charges. The numbers here are for the site O1, on which the defect costs least in r²SCAN, to within 0.05 eV, at a charge of +1.", "Aligned by the mean electrostatic potential, HSE06's valence-band top lies 0.96 eV below r²SCAN's, and its conduction-band bottom 0.29 eV above r²SCAN's, whose gap is 2.01 eV with the supercell's settings. These values leave out spin–orbit coupling, which hardly changes the ground state's gap. Unless it is said below, a deep level stays put while those edges move, so its depth changes by that edge's shift.", "With r²SCAN, VASP also relaxed the states that are stable or nearly so in a larger supercell, of 280 atoms whose images lie 16.2 Å apart, and corrected them likewise. That changed their energies by −0.01 eV at +1. The results include those changes, while the structures and any other state's energy are the first cell's. Counting from the valence-band top, the first cell alone gave (+1/0) shallow, about 0.028 eV from the conduction-band bottom by a hydrogen-like model.", "The level (+1/0) is shallow: no deeper state of its electron was found by a search that began in PBEsol, and a hydrogen-like model with a calculated band mass of 0.25 free-electron masses binds it by roughly 0.028 eV.", "At a charge of +1, it has 1 Sn at 2.14 Å and 3 Zn at 2.16 to 2.37 Å, where O had 3 Zn at 1.97 to 2.11 Å and 1 Sn at 2.03 Å.", "These energies put the crystal 8 meV per atom above its competing phases of other formulas, which is within the functional's error, so it is taken as level with them, which narrows the chemical potentials' range or fixes them.", "At a charge of −1 the extra electrons spread widely from each of the search's usual starting structures that settled in PBEsol, whose conduction band lies too low. So four distorted starting structures were relaxed again at a k-point where that band lies 0.86 eV higher. None gave a settled structure with those electrons localised in the gap. A DX centre isn't ruled out.", "The levels on the other site are only for information, and are from r²SCAN's energies in the first supercell, counted from HSE06's valence-band top. On O2 it costs 0.28 eV more in mid-gap, and has (+1/0) shallow, about 0.028 eV from the conduction-band bottom by a hydrogen-like model.", "F₂ and O₂ are taken as no richer than at 1000 K and 1 bar, and all else is at 0 K. With the Fermi level less than 2.54 eV above the valence-band top its energy is below zero, so it would form until it had pushed the Fermi level back."]}, "run_times": {"this_property": ["Our DFT code, HSE06 single point with band energies (28 atoms, 32 k-points, bands at 2 k-points): 2.3 min on 16 vCPUs (AMD EPYC).", "Our DFT code, r²SCAN single point with band energies (28 atoms, 64 k-points, bands at 4 k-points): 20 s on 4 vCPUs (AMD EPYC).", "Our DFT code, r²SCAN DFPT Γ-point phonons, permittivity and Born charges with their ground state (28 atoms, 54 k-points, further k-points of its own for the field's response): 2.7 min on 16 vCPUs (AMD EPYC).", "pydefect, finite-size charge corrections, 28 runs: 2 to 3 s each on 4 vCPUs, summing to 71 s.", "Its runs, timed or not, include those on the perfect crystal, and any on an element, but not those behind its hull of competing phases."]}}